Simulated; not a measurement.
{"formula": "Ba2Pt4AuSn3", "space_group": "P-4m2", "property": "electric field gradients and quadrupole couplings", "method": {"name": "r²SCAN", "program": "dft", "known_error": "These runs use's own PAW data, which differ from the ground state's."}, "notes": ["The gradients are for atoms at rest. Vzz is the tensor's principal value of largest size. A coupling is the size of eQVzz/h, for the isotope's tabulated quadrupole moment Q (Stone, IAEA, INDC(NDS)-0833, 2021). A site's number counts its element's sites in the structure's order.", "Spin–orbit coupling is left out, which can move the gradients at and beside Pt, Au and Sn. In our tests it moved some heavy elements' by next to nothing, and Bi's in Bi₂Se₃ by over half."], "structure": {"cell": {"a": 4.754, "c": 10.607}, "sites": [["Ba", "2g", 0, 0.5, 0.2539], ["Pt", "1a", 0, 0, 0], ["Pt", "1b", 0.5, 0.5, 0], ["Pt", "2g", 0, 0.5, 0.6311], ["Au", "1c", 0.5, 0.5, 0.5], ["Sn", "1d", 0, 0, 0.5], ["Sn", "2g", 0, 0.5, 0.8815]], "relaxed_in": "r²SCAN", "starting_structure": "a calculated one from the Alexandria database"}, "values": {"sites": {"Ba": {"Vzz_1e21_V_per_m2": -1.07, "asymmetry": 0.1, "isotope": "137Ba", "quadrupole_coupling_size_MHz": 6.12, "highest_NQR_line_MHz": 3.07}, "Pt1": {"Vzz_1e21_V_per_m2": 12.0, "asymmetry": 0.0}, "Pt2": {"Vzz_1e21_V_per_m2": 13.0, "asymmetry": 0.0}, "Pt3": {"Vzz_1e21_V_per_m2": -6.66, "asymmetry": 0.3}, "Au": {"Vzz_1e21_V_per_m2": 8.62, "asymmetry": 0.0, "Vzz_axis": "along c", "isotope": "197Au", "quadrupole_coupling_size_MHz": 114, "highest_NQR_line_MHz": 57.0}, "Sn1": {"Vzz_1e21_V_per_m2": -10.8, "asymmetry": 0.0}, "Sn2": {"Vzz_1e21_V_per_m2": -5.19, "asymmetry": 0.28}}}, "ground_state": {"method": "r²SCAN", "program": "dft", "energy_above_hull_meV_per_atom": 41, "magnetic_order": "none"}, "notes_on_the_results": {"notes": ["By Löwdin's projections in the DFT code, Au's d orbitals hold 9.70 electrons, and dxy + dx²−y² − (dxz + dyz)/2 − dz² is −0.03, with z along the axis of Vzz. These counts move charge from anions to cations, so they compare only between sites with like neighbours, and to about 0.03 electron. A positive imbalance makes Vzz more positive, but uneven p orbitals, which aren't counted, often outweigh it.", "The gradient at Pt1, Pt2 and Pt3 is what is left of large parts that cancel.", "The gradient at Au is less sure than the known error says. Those of linear gold(I) were 11 to 38% too small, and those of square-planar gold(III) up to 1.9 mm/s off, most of all where the measured one is near zero.", "At Ba, Pt1, Pt2, Pt3, Sn1 and Sn2, a coarser mesh of k-points may change the gradient by up to a quarter, or by 0.04 × 10²¹ V/m² where it is small.", "We haven't compared a gradient at Pt1, Pt2 and Pt3 with measurement, so the known error doesn't cover it."]}, "run_times": {"this_property": ["r²SCAN single point with electric field gradients (10 atoms, 1,620 k-points): 3.5 min on 4 vCPUs (Intel Xeon).", "r²SCAN single point with electric field gradients on a coarser k-mesh as a check (10 atoms, 768 k-points): 36 s on 4 vCPUs (Intel Xeon).", "r²SCAN single point (10 atoms, 384 k-points): 46 s on 4 vCPUs (AMD EPYC).", "Together these used 19 vCPU-minutes."]}}